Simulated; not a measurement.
{"formula": "Li2B3O4F3", "space_group": "P2_12_12_1", "property": "Pockels effect", "method": {"name": "r²SCAN perturbation theory for χ⁽²⁾, the Raman tensors, the Born charges and the vibrations at Γ, in a clamped cell at 0 K and at low optical frequency", "program": "The DFT code, with our own scripts for combining those by Veithen, Gonze and Ghosez's formula", "known_error": "In our tests on ten bulk crystals with gaps over 1.5 eV in r²SCAN, a main entry was typically 16% from the measured one and 0.6 to 1.3 times it, but three or four times off against films of AlN and GaN, and other entries were rougher."}, "notes": ["r is in Voigt's notation, with x, y and z along a, b and c. Symmetry gives the entries that aren't listed, and all change sign in the inverted crystal.", "Each largest value is over all polarisations of the light and directions of the field. The field's sense, which isn't given, is the one that makes r positive, and its parts' signs follow that.", "A field E changes the refractive index n by −n³rE/2.", "The remaining notes are on the crystal's structure and ground state.", "The gap in r²SCAN is typically 20 to 30% too narrow, by our tests."], "values": {"largest_r_pm_per_V": 0.34, "largest_n3r_pm_per_V": 0.95, "largest_n3r_over_the_permittivity_along_the_field_pm_per_V": 0.22, "of_the_largest_r": {"light_polarised": "at θ = 45° from z and φ = 8° from x", "field": "at θ = 82° from z and φ = 86° from x", "electrons_part_pm_per_V": 0.1, "ions_part_pm_per_V": 0.24, "clamped_permittivity_along_the_field": 4.88, "vibrations_that_give_most": [{"frequency_cm-1": 145, "part_pm_per_V": 0.18, "kinetic_energy": "49% on F, 37% on O and 12% on B"}, {"frequency_cm-1": 68, "part_pm_per_V": 0.17, "kinetic_energy": "51% on F, 36% on O and 10% on B"}, {"frequency_cm-1": 81, "part_pm_per_V": -0.14, "kinetic_energy": "58% on F, 24% on O and 13% on B"}]}, "of_the_largest_n3r": {"light_polarised": "at θ = 47° from z and φ = 25° from x", "field": "at θ = 68° from z and φ = 78° from x", "refractive_index": 1.408, "r_pm_per_V": 0.34, "electrons_part_pm_per_V": 0.1, "ions_part_pm_per_V": 0.24, "vibrations_that_give_most": [{"frequency_cm-1": 145, "part_pm_per_V": 0.15, "kinetic_energy": "49% on F, 37% on O and 12% on B"}, {"frequency_cm-1": 68, "part_pm_per_V": 0.14, "kinetic_energy": "51% on F, 36% on O and 10% on B"}]}, "of_the_largest_n3r_over_the_permittivity": {"light_polarised": "at θ = 68° from z and φ = 45° from x", "field": "at θ = 29° from z and φ = 49° from x", "refractive_index": 1.414, "r_pm_per_V": 0.31, "electrons_part_pm_per_V": 0.1, "ions_part_pm_per_V": 0.21, "clamped_permittivity_along_the_field": 4.02, "vibrations_that_give_most": [{"frequency_cm-1": 321, "part_pm_per_V": 0.07, "kinetic_energy": "47% on F, 34% on O and 12% on Li"}]}, "r_pm_per_V": {"r52": -0.34, "r63": -0.31, "r41": -0.15}, "electrons_parts_pm_per_V": {"r52": -0.1, "r63": -0.1, "r41": -0.09}, "ions_parts_pm_per_V": {"r52": -0.24, "r63": -0.21, "r41": -0.06}, "refractive_indices_for_light_polarised": {"along a": 1.373, "along b": 1.45, "along c": 1.436}}, "structure": {"cell": {"a": 4.848, "b": 8.741, "c": 12.287}, "sites": [["Li", "4a", 0.0856, 0.1457, 0.1031], ["Li", "4a", 0.1697, 0.208, 0.5706], ["B", "4a", 0.0181, 0.921, 0.2689], ["B", "4a", 0.0877, 0.1809, 0.3401], ["B", "4a", 0.0934, 0.4684, 0.0381], ["O", "4a", 0.0296, 0.626, 0.0582], ["O", "4a", 0.0441, 0.3662, 0.1293], ["O", "4a", 0.0445, 0.8271, 0.1812], ["O", "4a", 0.0584, 0.0736, 0.2511], ["F", "4a", 0.0651, 0.9163, 0.5537], ["F", "4a", 0.126, 0.5477, 0.5046], ["F", "4a", 0.1208, 0.7915, 0.854]], "relaxed_in": "r²SCAN", "starting_structure": "a calculated one from the Materials Project"}, "ground_state": {"method": "r²SCAN", "program": "dft", "energy_above_hull_meV_per_atom": 0, "magnetic_order": "none"}, "notes_on_the_results": {"notes": ["The electrons' response keeps r²SCAN's own gap, which is about 7.3 eV on its k-mesh, though a mesh can miss the band edges. The cell is clamped, as above its acoustic resonances, so the part that a piezoelectric strain adds is left out.", "An assumed error of 0.06 eV/Å² in the force constants could change the largest r by about 0.08 pm/V.", "An assumed error of 0.06 eV/Å² in the force constants could change the r in the largest n³r by about 0.07 pm/V."]}, "run_times": {"this_property": ["r²SCAN DFPT Raman tensors and χ⁽²⁾ with their ground state (48 atoms, 6 k-points, 48-point k-mesh for the density and further k-points of its own for the field's response): 65 s on 16 vCPUs (AMD EPYC).", "r²SCAN DFPT Γ-point phonons, permittivity and Born charges with their ground state (48 atoms, 24 k-points, further k-points of its own for the field's response): 1.9 min on 16 vCPUs (AMD EPYC).", "Together these used 48 vCPU-minutes."]}}